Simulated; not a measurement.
{"material": "amorphous Hf₈₂Lu₁₈ oxynitride with 50% N", "nominal_atomic_percent": {"Hf": 32.44, "Lu": 7.12, "N": 30.22, "O": 30.22}, "how_its_cells_were_made": "The learned potential PET-MAD-S 1.6 cooled 6 melts of about 98 atoms (starting temperature 4400 to 4500 K) at 96 to 99 K/ps, with its pressure corrected to DFT's, to 45% of their starting temperature, and then to 300 K in a few ps. VASP, in r²SCAN+rVV10 without spin, then relaxed each glass's atoms and volume at 0 K. Springs kept the hot anions from pairing. So fast a quench leaves more disorder than a real glass has, and the composition may really crystallise or unmix.", "cell": "Number 3 of 6. One cell's values scatter about the glass's.", "atoms_in_the_cell": {"Hf": 31, "Lu": 7, "N": 29, "O": 29}, "structure": {"method": "A learned potential's quench, last relaxed in r²SCAN+rVV10 by our DFT code.", "cubic_cell_side_angstrom": 10.837, "positions_angstrom": {"Hf": [[1.73, 3.11, 9.37], [6.82, 9.53, 3.13], [9.24, 5.64, 4.56], [8.47, 3.3, 2.48], [6.39, 6.62, 5.96], [4.89, 10.16, 6.11], [3.02, 5.63, 0.03], [7.98, 8.74, 7.57], [4.08, 7.83, 1.74], [8.93, 5.28, 10.42], [9.16, 7.65, 1.92], [3.65, 10.8, 0.33], [4.18, 1.57, 8.41], [1.86, 0.29, 5.11], [1.32, 8.28, 2.95], [6.35, 5.76, 2.31], [7.16, 2.09, 8.48], [3.02, 7.59, 5.75], [10.17, 0.74, 7.95], [4.97, 3.1, 0.46], [3.51, 5.03, 7.59], [0.65, 6.49, 7.73], [6.16, 3.67, 5.57], [0.74, 8.34, 10.77], [4.61, 8.49, 8.96], [7.9, 0.47, 5.76], [6.02, 5.64, 9.21], [5.16, 1.54, 3.52], [2.02, 2.51, 2.1], [10.14, 8.71, 5.3], [3.66, 5.21, 3.69]], "Lu": [[10.11, 10.82, 2.62], [7.05, 0.06, 0.25], [0.24, 5.19, 1.93], [9.21, 4.09, 7.33], [1.06, 3.77, 4.94], [1.76, 9.63, 8.06], [10.01, 1.76, 0.02]], "N": [[10.48, 7.18, 3.55], [0.65, 9.9, 4.11], [10.02, 3.89, 3.75], [5.75, 5.52, 4.27], [2.82, 1.56, 10.04], [3.15, 7.16, 7.87], [3.1, 7.28, 3.61], [8.39, 5.7, 2.64], [3.92, 1.84, 1.77], [4.34, 4.37, 9.67], [8.31, 7.64, 5.85], [6.01, 7.81, 2.41], [8.68, 1.96, 7.0], [5.46, 5.17, 7.18], [9.48, 10.05, 6.77], [6.44, 7.54, 8.41], [1.93, 7.06, 1.08], [4.06, 10.41, 8.11], [10.77, 9.12, 1.56], [5.71, 2.14, 7.05], [4.3, 5.35, 1.66], [0.89, 7.85, 6.22], [9.62, 3.8, 0.77], [5.71, 1.62, 10.02], [5.06, 8.21, 5.73], [7.85, 4.83, 5.85], [1.91, 4.33, 3.09], [10.06, 6.76, 0.4], [6.81, 10.27, 7.12]], "O": [[2.57, 9.29, 10.11], [0.61, 1.27, 1.45], [4.45, 7.09, 10.48], [3.11, 9.61, 1.92], [4.47, 3.25, 4.36], [8.63, 10.1, 4.12], [6.19, 10.81, 4.61], [8.6, 1.38, 1.64], [1.77, 5.18, 8.97], [0.19, 10.65, 9.47], [7.09, 2.34, 4.2], [9.76, 5.7, 8.63], [5.94, 0.15, 2.09], [2.76, 5.34, 5.7], [1.73, 3.94, 0.48], [10.74, 5.12, 6.22], [8.12, 9.45, 1.56], [7.58, 4.05, 8.97], [8.47, 0.81, 9.57], [2.81, 9.58, 6.04], [5.24, 9.65, 10.65], [0.29, 8.07, 8.83], [6.49, 3.53, 1.7], [1.43, 1.88, 4.0], [7.08, 5.85, 0.1], [2.78, 3.03, 7.61], [3.83, 0.57, 4.67], [1.11, 0.71, 6.92], [10.69, 2.67, 8.91]]}}, "density": {"method": "The volume that VASP's r²SCAN+rVV10 gave after the learned potential's quench.", "known_error": "It was 4% from the measured density (root mean square) in 45 oxide glasses and dense films.", "g_per_cm3": 9.95}, "thermal_conductivity": {"method": "Calculated by the harmonic theory of Allen and Feldman, in r²SCAN+rVV10 without spin, by our plane-wave PAW DFT code. That relaxed the cell's atoms again at its volume, to 0.003 eV/Å, and found its force constants by perturbation theory, at 500 eV and Γ. They were interpolated to 4×4×4 wavevectors, with the long-ranged forces of the Born charges. A mode's diffusivity sums its couplings to the others by the heat flux, and we gave that sum's delta function a Gaussian's standard deviation of 1.1 meV, which is four spacings of the lower half of the modes. The modes have Bose–Einstein statistics, and the structure is frozen at every temperature. Anharmonicity, the long free paths of sound waves, any electrons' heat and a film's interfaces are left out.", "known_error": "It usually reads low, and it failed its check on films. For about 55 bulk oxide glasses at room temperature, it gave a median 0.8 of the measured value, and 0.65 to 1.1 for eight in ten. About a quarter of those were measured as diffusivities, which we multiplied by our own heat capacities. For 19 oxide and nitride films the median was 0.8 too, but that range was 0.5 to 1.6, and it predicted the changes between one laboratory's films no better than assuming none. In–Zn and In–Ga–Zn oxides read 0.45 to 0.75, and no oxide of Hf or Zr could be checked. Other temperatures are nearly unchecked, and the cold values can be much lower still, as Si₃N₄'s was at 100 K.", "at_300_k_w_per_m_k": 0.774, "along_x_y_and_z_at_300_k_w_per_m_k": [0.794, 0.762, 0.767], "by_temperature_w_per_m_k": {"100 K": 0.408, "150 K": 0.54, "200 K": 0.642, "250 K": 0.719, "300 K": 0.774, "400 K": 0.844, "500 K": 0.884, "600 K": 0.907}}, "dielectric_response": {"method": "Perturbation theory in r²SCAN+rVV10 by our DFT code, on a shifted 2×2×2 mesh, with the ions' part from the harmonic modes at Γ. One soft mode can dominate that part in a cell.", "known_error": "These weren't themselves checked against measurements. In 356 oxide cells both constants were a median 2% above those of a method in VASP, whose static constant erred by about 25% against measured oxides. That one was 1.6 to 1.8 times too high for five of nine films with much La or Zr, and only 0.4 to 0.6 of the four highest measured constants, those of Nb₂O₅, SrTa₂O₆, LaLuO₃ and a bismuth borate.", "electronic_dielectric_constant": 5.93, "static_dielectric_constant": 30.1, "mean_born_charges_e": {"Hf": 4.81, "Lu": 3.77, "N": -3.33, "O": -2.72}}, "run_times": ["r²SCAN+rVV10 relaxation, perturbation theory with a field and Allen–Feldman sums in our DFT code (96 atoms): 883 s on 16 vCPUs (AMD EPYC)."]}